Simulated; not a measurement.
{"formula": "Mg3RuPd2Sn3", "space_group": "P-62m", "property": "Bader charges", "method": {"name": "r²SCAN, with Bader's analysis of the density", "program": "our DFT code", "known_error": "In our tests on over 100 crystals, our DFT code's and VASP's mean charges of an element differed by 0.01 e in the median, and by about 0.3 e at most, in perchlorates, where our DFT code's match a calculation with all the electrons."}, "notes": ["A Bader charge is not an oxidation state: in a salt it's usually smaller, and in an alloy it also counts how the atoms share the space.", "Our own script averages the atoms' charges, and gives any maximum of the density on a bond between two like atoms of a non-metal or metalloid to those atoms.", "Electrons between the atoms, as in an electride, count as an atom's unless the density has a maximum there.", "The values leave out spin–orbit coupling."], "values": {"mean_charges_e": {"Mg": 1.6, "Ru": -1.27, "Pd": -1.47, "Sn": -0.19}, "mean_basin_volumes_Å3": {"Mg": 6.2, "Ru": 22.5, "Pd": 27.0, "Sn": 24.0}}, "structure": {"cell": {"a": 7.566, "c": 3.369}, "sites": [["Mg", "3f", 0.3845, 0, 0], ["Ru", "1a", 0, 0, 0], ["Pd", "2d", "1/3", "2/3", 0.5], ["Sn", "3g", 0.7203, 0, 0.5]], "relaxed_in": "r²SCAN", "starting_structure": "a calculated one from the Alexandria database"}, "ground_state": {"method": "r²SCAN", "program": "our DFT code", "energy_above_hull_meV_per_atom": 8, "magnetic_order": "none"}, "run_times": {"this_property": ["Our DFT code, r²SCAN single point with Bader charges (9 atoms, 720 k-points): 41 s on 4 vCPUs (AMD EPYC)."]}}